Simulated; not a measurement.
{"fragment": "Ta(CH3)3Cl2", "formula": "TaC3H9Cl2", "face": "TaSi₂(10-12)", "about": "Part of a network of reactions for the thermal atomic layer deposition of TaSi2 on itself. The slab was cut from the crystal at rev-vdW-DF2's lattice (a = 4.800, c = 6.586 Å), and is 7.6 Å thick, with its lowest 52% of atoms held and Si outermost. In rev-vdW-DF2 it had the lowest surface energy of 24 endings of 6 low-index faces that aren't polar, each in its smallest cell, at chemical potentials midway between those of the film's equilibria with its two neighbouring solids. In rev-vdW-DF2's tests of this slab with Cl, CO and an adatom, a finer k-mesh than the energies' moved an energy of adsorption by up to 0.009 eV (0.6%), a wider cell (where the site was the same) by 0.01 eV (0.7%), and more held layers by 0.06 eV (3.8%), where the percentages are of those energies' mean size.", "method": "Plane-wave PAW DFT. rev-vdW-DF2 made the structures and vibrations, from starts that learned potentials proposed, and r²SCAN+rVV10, optB88-vdW and RPBE are single points on those structures. optB88-vdW is close kin to rev-vdW-DF2, so their agreement shows little, and RPBE has no dispersion, so it binds large fragments too weakly. A star marks what is adsorbed. Each fragment is alone in its cell on a clean face, where a film that grows is crowded and rough. Energies are electronic, with no zero-point energy unless they say so. The slab is Ta27Si60, with its lowest 45 atoms held, in a cell of 1.53 nm² by 25 Å, with a dipole correction. Its k-mesh is 2×2 shifted for structures and 3×3 shifted for energies, which are extrapolated from a Gaussian smearing of 0.2 eV. Each energy had a search for lower electronic states. rev-vdW-DF2's also tested for a magnet, and the other methods have spin only where it found one. Free molecules and solids were relaxed in rev-vdW-DF2 too, in cells and meshes of their own, and each method has one cutoff for them and the slab. Atoms count as bonded within 1.22 times the sum of their covalent radii plus 0.1 Å, and hollows of different stacking aren't told apart. Wavenumbers are with the slab held still, so by the reduced mass the stretch of a bond to one of its atoms is too low, by up to about half where that atom is much the lighter.", "search": "The learned potential PET-MAD relaxed 112 starts, which were made by bringing the free molecule down onto the face, and as that could put its centre on the slab, 72 more that were docked. It then tried 96 changes to the lowest. Another learned potential relaxed 144 more starts. DFT relaxed 3 of the proposed structures.", "known_errors": ["Against 9 binding energies of H, O and small molecules on Ru, Rh and Ir, derived from measurements, the mean absolute error was 0.33 eV (29% of the mean size) in rev-vdW-DF2, 0.49 (43%) in r²SCAN+rVV10, 0.33 (29%) in optB88-vdW and 0.29 (25%) in RPBE. In rev-vdW-DF2, all of them were too strong. RPBE's error is mostly that of NH₃ and two alkanes, which it binds too weakly or not at all. In rev-vdW-DF2, 7 differences between them of over 0.2 eV (0.61 on average) were 25% off, and 100% had the right sign. So rev-vdW-DF2 missed our pass mark (0.2 eV and 25%, with differences under 50% off and 85% right in sign). Trends between faces are barely tested. No measured case had a halogen, a precursor or a large ligand, or was on Mo or a compound.", "In all 26 whole reactions that were checked against tabulated enthalpies (of metal halides, carbonyls and RuO₄), all four methods put the way from the gaseous precursor to the film too far uphill, by a mean 1.6 to 1.9 eV a molecule (47% to 57% of the mean size). Their spread doesn't show this error, and how it's shared among the steps is unknown.", "A random 75 early fragments were searched again, about three times as hard and from another seed. In rev-vdW-DF2 that found a state over 0.1 eV lower (3% of a mean formation energy) in 6 of them, by at most 0.8 eV. The larger ones among them had had about 50 to 65 starts on PET-MAD, where later ones have 112."], "adsorption_energy_eV": {"reaction": "Ta(CH3)3Cl2(g) → Ta(CH3)3Cl2*", "rev-vdW-DF2": -1.25, "r²SCAN+rVV10": -1.26, "optB88-vdW": -1.09, "RPBE": 0.88, "range": "2.14 eV, 191% of their mean size (0.17 eV without RPBE)", "signs": "differ, but only by RPBE's"}, "formation_energy_eV": {"reaction": "Ta(solid) + 3 CH4(g) + 2 HCl(g) → Ta(CH3)3Cl2* + 2.5 H2(g)", "rev-vdW-DF2": -0.37, "r²SCAN+rVV10": -0.48, "optB88-vdW": -0.48, "RPBE": 1.94, "range": "2.42 eV, 296% of their mean size (0.11 eV without RPBE)", "signs": "differ, but only by RPBE's"}, "desorption": {"about": "Whole, by detailed balance with an ideal gas, assuming that every collision sticks with no barrier, on 15 sites a nm². It may react sooner. The adsorbate's atoms vibrate harmonically on a rigid slab, with imaginary modes and those under 50 cm⁻¹ raised to that, which understates the entropy of what is loosely bound.", "°C": [200, 300, 400], "rev-vdW-DF2_zero_point_change_on_adsorbing_eV": 0.11, "free_energy_of_adsorption_at_10_Pa_eV": {"rev-vdW-DF2": [0.52, 0.87, 1.22], "r²SCAN+rVV10": [0.5, 0.86, 1.21], "optB88-vdW": [0.68, 1.03, 1.39]}, "log10_rate_constant_per_s": {"rev-vdW-DF2": [9.2, 11.3, 12.8], "r²SCAN+rVV10": [9.0, 11.2, 12.7], "optB88-vdW": [10.9, 12.7, 14.0], "range": [1.9, 1.5, 1.3]}, "unbound_at_this_structure_or_too_weakly_bound_for_a_rate_in": ["RPBE"]}, "in_rev-vdW-DF2": {"bonded": "Ta to 3 Si and 3 Ta; C to 1 Si; C to 1 Ta; H to 1 Ta; Cl to 1 Ta (×2)", "bonds_to_the_slab_Å": {"Ta1–Si(s)": [2.49, 2.54, 3.16], "Ta1–Ta(s)": [3.27, 3.37, 3.39], "C2–Si(s)": [1.96], "C10–Ta(s)": [2.68], "H11–Ta(s)": [2.1], "Cl14–Ta(s)": [2.6], "Cl15–Ta(s)": [2.55]}, "own_bonds_Å": {"Ta1–C2": 2.64, "Ta1–H5": 2.25, "Ta1–C6": 2.24, "Ta1–C10": 2.27, "C10–H11": 1.15, "Ta1–Cl14": 2.56, "Ta1–Cl15": 2.5}, "bader_charge_e": -1.04, "bader_charges_e": {"Ta1": 1.65, "C2": -0.69, "C6": -0.38, "C10": -0.47, "Cl14": -0.61, "Cl15": -0.6}, "work_function_eV": {"clean": 4.94, "with_it": 4.79}, "d_band_centre_of_the_bonded_atoms_when_clean_eV": 0.61, "largest_move_of_a_slab_atom_Å": 0.36, "wavenumbers_cm-1": "77 100 105 122 154 169 180 190 194 229 236 247 250 263 290 323 390 412 447 462 471 582 643 697 723 740 755 1182 1234 1269 1288 1358 1388 1401 1407 1417 2436 2848 2919 2936 2962 2985 3005 3010 3038", "poses_and_their_eV_above_it_on_the_structures_mesh": [["Ta to 3 Si and 3 Ta; C to 1 Si; C to 1 Ta; H to 1 Ta; Cl to 1 Ta (×2)", 0.0], ["Ta to 3 Si and 3 Ta; C to 1 Ta; H to 1 Ta; C to 1 Si; Cl to 1 Ta (×2)", 0.1], ["Ta to 1 Si and 1 Ta; C to 1 Si; Cl to 1 Ta", 0.74]], "structure_Å": "Ta1 0.00 0.00 1.25; C2 -2.04 1.64 1.53; H3 -1.93 2.73 1.68; H4 -3.10 1.33 1.58; H5 -1.54 1.17 2.40; C6 -0.09 -0.09 3.48; H7 0.26 -1.11 3.73; H8 0.59 0.62 3.96; H9 -1.09 0.01 3.94; C10 -1.87 -1.26 1.56; H11 -2.44 -1.97 0.85; H12 -2.67 -0.72 2.08; H13 -1.48 -2.05 2.23; Cl14 0.91 2.37 1.56; Cl15 2.38 -0.45 1.86; Si(s) 0.31 -0.26 -1.89; Ta(s) -2.02 -1.36 -1.11; Ta(s) 1.12 2.22 -1.03; Ta(s) 2.57 -0.64 -0.68; Si(s) -1.46 1.37 -0.32; Si(s) 0.31 -2.14 0.00"}, "run_times": ["a search for a fragment's poses with the learned potential PET-MAD (102 atoms): 1,146 s on 16 vCPUs (AMD EPYC).", "relaxations with a learned potential, and not DFT (102 atoms): 26 s on one shared H100.", "rev-vdW-DF2 relaxation of a slab, 4 runs (87 to 102 atoms): 36 to 554 s each on 16 vCPUs (AMD EPYC, Intel Xeon).", "rev-vdW-DF2 single point on a slab, with a search for lower electronic states, 3 runs (87 to 102 atoms): 24 to 626 s each on 16 vCPUs (AMD EPYC, Intel Xeon).", "r²SCAN+rVV10 single point on a slab, with a search for lower electronic states, 2 runs (87 to 102 atoms): 135 to 385 s each on 16 vCPUs (AMD EPYC).", "optB88-vdW single point on a slab, with a search for lower electronic states, 2 runs (87 to 102 atoms): 43 to 87 s each on 16 vCPUs (AMD EPYC).", "RPBE single point on a slab, with a search for lower electronic states, 2 runs (87 to 102 atoms): 48 to 76 s each on 16 vCPUs (AMD EPYC).", "rev-vdW-DF2 force constants of an adsorbate by finite differences in the DFT code, 3 runs (102 atoms): 596 to 2,151 s each on 16 vCPUs (AMD EPYC, Intel Xeon)."]}